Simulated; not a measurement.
{"material": "amorphous Mg₁O₀.₆₁N₀.₂₆ on monolayer WSe₂", "family": "amorphous insulators on monolayer channels", "design": {"channel": "WSe2", "host": "Mg", "guest": null, "share": 0.3, "nitrogen": 0.3}, "what": "one periodic stack of amorphous Mg₁O₀.₆₁N₀.₂₆ and monolayer WSe₂, with two interfaces", "formula": "Mg88W12H8N24O56Se24", "method": "A stack is periodic, with one perfect trigonal prismatic sheet of 12 formula units between the two faces of a film of the insulator. The film was melted and quenched alone by the learned potential PET-MAD, with every mass set to 25 u, and four hydrogens on each face, which extra anions balance (two H₂O in an oxide). Restraints kept it within 21 Å, the anions apart, and each hydrogen on an anion near its face. That potential, with D3's dispersion, laid the sheet on the film and set the stack's height. Then r²SCAN+rVV10 relaxed its atoms for up to about eight steps at Γ, and r²SCAN at one other k-point lined up the sheet and the film's middle by the potentials at their atoms. The insulator's edges are medians over 6 cells of the glass alone, which PET-MAD quenched and r²SCAN relaxed. They are from PBE0 with 1/ε∞ of exact exchange, in one snapshot of PET-MAD's zero-point and 300 K vibrations. The sheet is cut from the 2H crystal, as r²SCAN+rVV10 relaxes that. Its edges are the free sheet's in HSE06, each moved as spin–orbit coupling moves r²SCAN's. The code is our DFT code, but for the crystal, the spin–orbit shifts and the glass's ε∞, which are VASP's.", "check_against_measurements": {"summary": "This method failed its check, against 20 barriers for holes by photoemission on MoS₂ and WS₂ of one or more layers. A change of insulator was 1.31 eV off (root mean square), where 0.5 was allowed and predicting no change gives 1.28. The values were 1.0 eV off, and the worst, one each of TiO₂ and ZnO, 2.5 eV. Three changes of channel on silica were 0.95 eV off, against 0.57. Six conduction edges by internal photoemission were from 0.4 eV too low to 1.4 eV too high. These figures are from before hydrogen was tethered to the anions in the melt. The channel's gap, which the barrier for electrons subtracts, is unchecked, as are the density, the permittivity and the bonds.", "properties": {}}, "caveats": ["The barriers rest on the dipoles of the film's faces, which the potential and the assumed amount of hydrogen set, and the standard errors leave that out. The potential feels no long-range field, and nothing keeps a film unpolarised. So a stack's barriers are for the film's middle, between faces whose own can differ by 2 eV. An insulator that is grown on a sheet may meet it quite differently, and its screening of the sheet's gap isn't included.", "A stack has a gap if r²SCAN gives it over 0.3 eV at its one k-point. The others are averaged in, and the mean is unsound if they are the majority.", "By our own rule, a cell is partly crystallised if its cations' strongest Bragg peak is over half a perfect crystal's. Glassy ones have 0.15 to 0.4 of it, and some lie between.", "The hybrid's gaps of these glasses can miss those of real films by about 2 eV either way. Silica's is 9.9 eV against a measured 8.9 (Afanas'ev and Stesmans, 2000).", "The quick quench leaves defects in some films, such as molecules of water, or silicon with under four anions."], "this_stack": {"electron_barrier_ev": 0.788, "hole_barrier_ev": 0.703, "r2scan_gap_at_one_k_point_ev": 1.011}, "mean_of_all_stacks": {"electron_barrier_ev": 1.495, "hole_barrier_ev": -0.004, "percent_with_a_gap": 75.0}, "partly_crystallised": false, "strongest_bragg_peak_of_the_cations": 0.153, "closest_pair_across_without_hydrogen": {"atoms": "Se–Mg", "angstrom": 2.72}, "hydrogens_on_no_anion": 0, "oxygens_with_two_or_more_hydrogens": 0, "quench_ps": 15.3, "structure_from_learned_potential": {"lattice_angstrom": [[11.424, 0.0, 0.0], [-5.712, 9.894, 0.0], [0.0, 0.0, 26.878]], "sites_fractional": [["W", 0.1633, 0.6406, 0.051], ["Se", 0.8296, 0.3061, 0.9892], ["Se", 0.8288, 0.3068, 0.114], ["W", 0.3318, 0.9732, 0.0507], ["Se", 0.995, 0.6368, 0.9895], ["Se", 0.9948, 0.6398, 0.112], ["W", 0.1629, 0.1389, 0.0511], ["Se", 0.8298, 0.8051, 0.9874], ["Se", 0.8276, 0.8046, 0.112], ["W", 0.3294, 0.4725, 0.051], ["Se", 0.9967, 0.1397, 0.9888], ["Se", 0.9936, 0.1362, 0.1115], ["W", 0.4975, 0.8078, 0.05], ["Se", 0.1605, 0.4704, 0.9902], ["Se", 0.1627, 0.4734, 0.1121], ["W", 0.4967, 0.306, 0.0509], ["Se", 0.163, 0.9722, 0.9898], ["Se", 0.1635, 0.9707, 0.112], ["W", 0.6627, 0.6391, 0.0497], ["Se", 0.3293, 0.3061, 0.9894], ["Se", 0.3292, 0.3057, 0.1126], ["W", 0.828, 0.9705, 0.0498], ["Se", 0.4945, 0.6388, 0.9882], ["Se", 0.4972, 0.6412, 0.1114], ["W", 0.6644, 0.14, 0.0516], ["Se", 0.3288, 0.8058, 0.9882], ["Se", 0.3324, 0.8076, 0.1121], ["W", 0.8274, 0.4714, 0.0512], ["Se", 0.4993, 0.1397, 0.9897], ["Se", 0.4965, 0.1399, 0.1132], ["W", 0.9943, 0.805, 0.0503], ["Se", 0.6624, 0.4713, 0.9883], ["Se", 0.6617, 0.4737, 0.1125], ["W", 0.9936, 0.3049, 0.0517], ["Se", 0.6638, 0.9747, 0.9884], ["Se", 0.6635, 0.9719, 0.1127], ["Mg", 0.1496, 0.2498, 0.6678], ["O", 0.8512, 0.3337, 0.319], ["O", 0.3984, 0.0514, 0.7998], ["Mg", 0.4836, 0.2385, 0.2959], ["Mg", 0.5324, 0.2448, 0.7877], ["Mg", 0.2415, 0.4789, 0.4826], ["Mg", 0.3187, 0.7295, 0.5911], ["Mg", 0.4461, 0.3879, 0.4692], ["O", 0.5017, 0.121, 0.3496], ["N", 0.3008, 0.9303, 0.697], ["Mg", 0.1464, 0.3879, 0.5743], ["O", 0.0272, 0.8862, 0.6356], ["N", 0.6006, 0.9017, 0.7497], ["Mg", 0.0715, 0.6521, 0.2779], ["O", 0.3626, 0.4944, 0.3183], ["Mg", 0.2819, 0.0728, 0.7418], ["O", 0.1192, 0.9391, 0.7816], ["O", 0.5765, 0.8795, 0.4564], ["Mg", 0.6477, 0.7689, 0.7144], ["Mg", 0.9831, 0.0972, 0.2127], ["Mg", 0.6565, 0.4269, 0.6067], ["N", 0.2719, 0.7149, 0.7924], ["O", 0.4833, 0.8507, 0.5551], ["O", 0.9069, 0.2338, 0.8761], ["Mg", 0.3263, 0.6423, 0.3086], ["O", 0.6685, 0.2721, 0.8361], ["O", 0.9702, 0.475, 0.8252], ["Mg", 0.1453, 0.0104, 0.281], ["Mg", 0.7621, 0.7871, 0.3566], ["Mg", 0.3782, 0.9205, 0.3305], ["O", 0.3712, 0.6975, 0.6596], ["Mg", 0.7679, 0.4959, 0.516], ["Mg", 0.88, 0.6889, 0.7487], ["Mg", 0.1995, 0.6848, 0.414], ["O", 0.6969, 0.8192, 0.6354], ["O", 0.9502, 0.1267, 0.7797], ["N", 0.8957, 0.6321, 0.2491], ["O", 0.4379, 0.5603, 0.4695], ["Mg", 0.0181, 0.9631, 0.4059], ["N", 0.077, 0.9394, 0.527], ["N", 0.7085, 0.9732, 0.3561], ["Mg", 0.6643, 0.2324, 0.6949], ["Mg", 0.9635, 0.4051, 0.4621], ["Mg", 0.4247, 0.3664, 0.7289], ["Mg", 0.5496, 0.5577, 0.2895], ["O", 0.8426, 0.8337, 0.727], ["Mg", 0.3196, 0.8291, 0.2322], ["O", 0.7012, 0.7481, 0.5185], ["N", 0.4811, 0.4694, 0.2199], ["Mg", 0.7541, 0.0207, 0.4278], ["O", 0.1302, 0.5248, 0.2908], ["N", 0.6309, 0.306, 0.5446], ["Mg", 0.6658, 0.8763, 0.8265], ["Mg", 0.8681, 0.7998, 0.2649], ["Mg", 0.2205, 0.9712, 0.8463], ["O", 0.6217, 0.2784, 0.2434], ["Mg", 0.7906, 0.0635, 0.7356], ["N", 0.1917, 0.9523, 0.4031], ["O", 0.9252, 0.1176, 0.676], ["Mg", 0.1279, 0.642, 0.5248], ["Mg", 0.1364, 0.2806, 0.7714], ["Mg", 0.1372, 0.4934, 0.217], ["Mg", 0.8912, 0.9214, 0.6624], ["Mg", 0.9685, 0.2732, 0.28], ["Mg", 0.6555, 0.9071, 0.2817], ["O", 0.5833, 0.6549, 0.3847], ["O", 0.1648, 0.282, 0.8446], ["N", 0.3492, 0.1344, 0.8873], ["Mg", 0.0856, 0.3925, 0.8734], ["Mg", 0.8918, 0.7705, 0.8589], ["Mg", 0.0013, 0.7716, 0.5751], ["O", 0.953, 0.5589, 0.488], ["O", 0.8543, 0.7714, 0.4281], ["N", 0.1013, 0.3025, 0.222], ["O", 0.5788, 0.0636, 0.6454], ["O", 0.2764, 0.4195, 0.6314], ["Mg", 0.4261, 0.1811, 0.5363], ["Mg", 0.2515, 0.2932, 0.3381], ["N", 0.5262, 0.9229, 0.863], ["Mg", 0.8834, 0.6111, 0.4251], ["O", 0.0996, 0.182, 0.5923], ["Mg", 0.1503, 0.0385, 0.5936], ["O", 0.842, 0.0693, 0.26], ["Mg", 0.2862, 0.3311, 0.2356], ["O", 0.0209, 0.6329, 0.3717], ["Mg", 0.9603, 0.9608, 0.7773], ["Mg", 0.9516, 0.3112, 0.6975], ["Mg", 0.1913, 0.818, 0.7567], ["Mg", 0.8893, 0.8795, 0.4929], ["Mg", 0.4536, 0.9132, 0.7927], ["N", 0.7774, 0.6175, 0.8122], ["O", 0.8572, 0.9188, 0.8439], ["Mg", 0.6403, 0.254, 0.469], ["O", 0.5414, 0.5066, 0.6071], ["Mg", 0.689, 0.2069, 0.5906], ["Mg", 0.4154, 0.0922, 0.6556], ["O", 0.2507, 0.5697, 0.5451], ["Mg", 0.7669, 0.4326, 0.2831], ["O", 0.6134, 0.4337, 0.315], ["Mg", 0.7065, 0.1697, 0.3584], ["O", 0.3484, 0.1602, 0.6046], ["O", 0.2542, 0.7821, 0.4797], ["Mg", 0.6356, 0.938, 0.6005], ["O", 0.5334, 0.6698, 0.8455], ["N", 0.9504, 0.0656, 0.4565], ["O", 0.7947, 0.2392, 0.7411], ["N", 0.1393, 0.4336, 0.7267], ["Mg", 0.7949, 0.4682, 0.8386], ["Mg", 0.5402, 0.8122, 0.3882], ["Mg", 0.3649, 0.3424, 0.5899], ["Mg", 0.8333, 0.2643, 0.8161], ["Mg", 0.3326, 0.2841, 0.8559], ["Mg", 0.8702, 0.1619, 0.503], ["O", 0.0182, 0.9423, 0.2209], ["O", 0.2926, 0.2013, 0.2832], ["Mg", 0.6961, 0.6833, 0.586], ["O", 0.5004, 0.2382, 0.7132], ["O", 0.4371, 0.0902, 0.4751], ["Mg", 0.0854, 0.8241, 0.3497], ["Mg", 0.5107, 0.1057, 0.8695], ["N", 0.2037, 0.8642, 0.2825], ["O", 0.8192, 0.6009, 0.5813], ["O", 0.0289, 0.6674, 0.7226], ["Mg", 0.9024, 0.0464, 0.3266], ["Mg", 0.3667, 0.127, 0.4029], ["O", 0.6865, 0.75, 0.2852], ["Mg", 0.4535, 0.5737, 0.6532], ["Mg", 0.1858, 0.527, 0.6585], ["O", 0.7768, 0.1047, 0.5675], ["N", 0.1392, 0.4701, 0.4185], ["Mg", 0.0274, 0.46, 0.3543], ["N", 0.6697, 0.4698, 0.4488], ["O", 0.4544, 0.8297, 0.2736], ["Mg", 0.065, 0.7961, 0.2086], ["Mg", 0.4486, 0.922, 0.4886], ["Mg", 0.4585, 0.888, 0.6907], ["Mg", 0.1256, 0.7943, 0.6625], ["Mg", 0.3826, 0.5169, 0.3936], ["Mg", 0.6592, 0.6497, 0.4515], ["O", 0.2138, 0.5761, 0.8902], ["Mg", 0.5739, 0.4342, 0.3826], ["Mg", 0.1157, 0.6504, 0.8573], ["Mg", 0.0781, 0.5487, 0.7638], ["Mg", 0.0397, 0.2504, 0.4151], ["N", 0.0746, 0.7956, 0.8777], ["O", 0.7613, 0.3594, 0.6425], ["O", 0.158, 0.6757, 0.2066], ["Mg", 0.3439, 0.6101, 0.7459], ["Mg", 0.2005, 0.9212, 0.4749], ["Mg", 0.5829, 0.5605, 0.7968], ["N", 0.3712, 0.3186, 0.3997], ["Mg", 0.5209, 0.7363, 0.5079], ["N", 0.7945, 0.2213, 0.4417], ["O", 0.3188, 0.2797, 0.5203], ["O", 0.0096, 0.3746, 0.6255], ["N", 0.9647, 0.9079, 0.3307], ["O", 0.0497, 0.2313, 0.3429], ["O", 0.3553, 0.7544, 0.3689], ["Mg", 0.9305, 0.1741, 0.6085], ["O", 0.2338, 0.2164, 0.7246], ["N", 0.1133, 0.6799, 0.6006], ["Mg", 0.9344, 0.5064, 0.6161], ["N", 0.5003, 0.5725, 0.7269], ["Mg", 0.9681, 0.1183, 0.8544], ["Mg", 0.3758, 0.7068, 0.8585], ["O", 0.0558, 0.3176, 0.5099], ["O", 0.4591, 0.3629, 0.8017], ["Mg", 0.1164, 0.1477, 0.5097], ["H", 0.8517, 0.5846, 0.2162], ["H", 0.4965, 0.5393, 0.1936], ["H", 0.536, 0.4268, 0.2082], ["H", 0.6348, 0.2182, 0.2225], ["H", 0.5595, 0.9278, 0.8986], ["H", 0.3196, 0.1275, 0.9233], ["H", 0.5593, 0.6552, 0.8781], ["H", 0.0932, 0.8049, 0.915]]}, "structure_after_r2scan": {"lattice_angstrom": [[11.424, 0.0, 0.0], [-5.712, 9.894, 0.0], [0.0, 0.0, 26.878]], "sites_fractional": [["W", 0.1669, 0.6182, 0.049], ["Se", 0.833, 0.284, 0.9875], ["Se", 0.8315, 0.2844, 0.1135], ["W", 0.3342, 0.9501, 0.0495], ["Se", 0.9972, 0.6145, 0.9877], ["Se", 0.9982, 0.6158, 0.1112], ["W", 0.1666, 0.1183, 0.0512], ["Se", 0.8325, 0.7828, 0.9864], ["Se", 0.8309, 0.7822, 0.1118], ["W", 0.3309, 0.4507, 0.0507], ["Se", 0.0008, 0.119, 0.9883], ["Se", 0.9964, 0.1159, 0.1114], ["W", 0.499, 0.786, 0.0479], ["Se", 0.1637, 0.4482, 0.9883], ["Se", 0.1651, 0.4527, 0.1124], ["W", 0.4982, 0.2843, 0.0504], ["Se", 0.1659, 0.9521, 0.9892], ["Se", 0.167, 0.9482, 0.1119], ["W", 0.6659, 0.6171, 0.049], ["Se", 0.3315, 0.286, 0.989], ["Se", 0.3321, 0.2851, 0.1135], ["W", 0.8318, 0.9483, 0.0491], ["Se", 0.4971, 0.6158, 0.9869], ["Se", 0.5001, 0.6216, 0.1104], ["W", 0.6681, 0.1184, 0.0503], ["Se", 0.3308, 0.7843, 0.9859], ["Se", 0.3349, 0.7843, 0.1111], ["W", 0.8302, 0.4484, 0.05], ["Se", 0.5022, 0.1188, 0.9883], ["Se", 0.4996, 0.1169, 0.1123], ["W", 0.9973, 0.7827, 0.0495], ["Se", 0.6643, 0.4486, 0.9873], ["Se", 0.6651, 0.4515, 0.1121], ["W", 0.9974, 0.2847, 0.0509], ["Se", 0.6682, 0.9533, 0.987], ["Se", 0.6652, 0.949, 0.1115], ["Mg", 0.1486, 0.2558, 0.6689], ["O", 0.8502, 0.3382, 0.3173], ["O", 0.3961, 0.0541, 0.801], ["Mg", 0.4822, 0.2446, 0.2957], ["Mg", 0.5316, 0.2471, 0.7884], ["Mg", 0.2417, 0.4842, 0.4817], ["Mg", 0.3189, 0.7331, 0.5912], ["Mg", 0.4492, 0.3976, 0.4706], ["O", 0.4995, 0.1365, 0.3533], ["N", 0.2989, 0.9333, 0.698], ["Mg", 0.1464, 0.3931, 0.574], ["O", 0.026, 0.8913, 0.6351], ["N", 0.5978, 0.9045, 0.7503], ["Mg", 0.0715, 0.6571, 0.2796], ["O", 0.3616, 0.4952, 0.3171], ["Mg", 0.2794, 0.0749, 0.7429], ["O", 0.1155, 0.9405, 0.7829], ["O", 0.5745, 0.8881, 0.4551], ["Mg", 0.6453, 0.7725, 0.715], ["Mg", 0.9923, 0.107, 0.2124], ["Mg", 0.6568, 0.4324, 0.6064], ["N", 0.2682, 0.7157, 0.7939], ["O", 0.4831, 0.855, 0.5548], ["O", 0.9056, 0.2344, 0.879], ["Mg", 0.329, 0.6478, 0.3083], ["O", 0.6676, 0.273, 0.8372], ["O", 0.9704, 0.4738, 0.8265], ["Mg", 0.1462, 0.0182, 0.2826], ["Mg", 0.7618, 0.7978, 0.3559], ["Mg", 0.3418, 0.9365, 0.3462], ["O", 0.3706, 0.7008, 0.6602], ["Mg", 0.7669, 0.5008, 0.516], ["Mg", 0.8761, 0.6902, 0.748], ["Mg", 0.1969, 0.6846, 0.4134], ["O", 0.6962, 0.8242, 0.6351], ["O", 0.9437, 0.1288, 0.7816], ["N", 0.8994, 0.6396, 0.2492], ["O", 0.4391, 0.5674, 0.4691], ["Mg", 0.0232, 0.9747, 0.4044], ["N", 0.0794, 0.9454, 0.5255], ["N", 0.7079, 0.9828, 0.3539], ["Mg", 0.6634, 0.2382, 0.6952], ["Mg", 0.9644, 0.4109, 0.4629], ["Mg", 0.4222, 0.3685, 0.7298], ["Mg", 0.5534, 0.5654, 0.2897], ["O", 0.8403, 0.8365, 0.7271], ["Mg", 0.3254, 0.8362, 0.2385], ["O", 0.7034, 0.7544, 0.5171], ["N", 0.4864, 0.4725, 0.2199], ["Mg", 0.753, 0.0272, 0.4264], ["O", 0.1308, 0.5297, 0.2902], ["N", 0.6311, 0.3109, 0.5446], ["Mg", 0.6638, 0.8783, 0.8269], ["Mg", 0.8719, 0.8086, 0.2639], ["Mg", 0.2177, 0.9712, 0.8474], ["O", 0.6196, 0.2798, 0.2436], ["Mg", 0.7868, 0.0677, 0.7358], ["N", 0.1998, 0.9579, 0.3988], ["O", 0.9228, 0.1223, 0.6766], ["Mg", 0.1287, 0.6487, 0.5248], ["Mg", 0.1317, 0.2818, 0.7723], ["Mg", 0.145, 0.5086, 0.2164], ["Mg", 0.8896, 0.9252, 0.6626], ["Mg", 0.9695, 0.2825, 0.2776], ["Mg", 0.6546, 0.9075, 0.2788], ["O", 0.5824, 0.6711, 0.3841], ["O", 0.1621, 0.2823, 0.8457], ["N", 0.3469, 0.1337, 0.8892], ["Mg", 0.0843, 0.3941, 0.8748], ["Mg", 0.89, 0.7706, 0.8579], ["Mg", 0.0013, 0.7773, 0.5743], ["O", 0.9523, 0.5636, 0.4885], ["O", 0.8584, 0.7764, 0.4262], ["N", 0.1068, 0.3154, 0.2192], ["O", 0.5789, 0.069, 0.6457], ["O", 0.2752, 0.4244, 0.6318], ["Mg", 0.4259, 0.1868, 0.537], ["Mg", 0.2497, 0.2976, 0.34], ["N", 0.5239, 0.9248, 0.8639], ["Mg", 0.8809, 0.6125, 0.4251], ["O", 0.0991, 0.187, 0.5924], ["Mg", 0.1494, 0.0438, 0.5931], ["O", 0.8458, 0.0764, 0.2573], ["Mg", 0.2915, 0.3497, 0.2404], ["O", 0.0157, 0.6341, 0.3707], ["Mg", 0.9565, 0.9629, 0.7779], ["Mg", 0.9483, 0.316, 0.6973], ["Mg", 0.188, 0.819, 0.7571], ["Mg", 0.8917, 0.8845, 0.491], ["Mg", 0.4507, 0.915, 0.7936], ["N", 0.775, 0.6169, 0.8116], ["O", 0.8547, 0.919, 0.845], ["Mg", 0.6416, 0.2566, 0.4698], ["O", 0.541, 0.5119, 0.6064], ["Mg", 0.6886, 0.2121, 0.591], ["Mg", 0.4133, 0.0954, 0.6563], ["O", 0.2495, 0.574, 0.5447], ["Mg", 0.7666, 0.438, 0.282], ["O", 0.6142, 0.4391, 0.315], ["Mg", 0.7029, 0.1748, 0.3566], ["O", 0.3475, 0.1645, 0.6051], ["O", 0.2526, 0.7864, 0.4784], ["Mg", 0.6346, 0.9433, 0.6006], ["O", 0.5331, 0.6726, 0.8463], ["N", 0.9502, 0.0702, 0.455], ["O", 0.7931, 0.2443, 0.7418], ["N", 0.1371, 0.4349, 0.7269], ["Mg", 0.7952, 0.4687, 0.8382], ["Mg", 0.5367, 0.8251, 0.3856], ["Mg", 0.3633, 0.3466, 0.5907], ["Mg", 0.8318, 0.2625, 0.8177], ["Mg", 0.3292, 0.2824, 0.8566], ["Mg", 0.869, 0.1649, 0.5028], ["O", 0.025, 0.951, 0.2203], ["O", 0.2925, 0.2092, 0.2843], ["Mg", 0.6961, 0.6895, 0.5851], ["O", 0.4989, 0.2419, 0.714], ["O", 0.4321, 0.0937, 0.4758], ["Mg", 0.0688, 0.8215, 0.3498], ["Mg", 0.5087, 0.1065, 0.87], ["N", 0.2015, 0.8692, 0.2848], ["O", 0.8187, 0.6067, 0.5812], ["O", 0.0257, 0.6689, 0.7227], ["Mg", 0.9005, 0.0555, 0.3248], ["Mg", 0.3663, 0.1418, 0.4065], ["O", 0.6921, 0.7556, 0.2847], ["Mg", 0.4533, 0.5776, 0.6533], ["Mg", 0.1853, 0.5303, 0.6589], ["O", 0.7763, 0.11, 0.5675], ["N", 0.1367, 0.4749, 0.4183], ["Mg", 0.0254, 0.4623, 0.3537], ["N", 0.6694, 0.4747, 0.4488], ["O", 0.4575, 0.8042, 0.2656], ["Mg", 0.0752, 0.8075, 0.2112], ["Mg", 0.4461, 0.9265, 0.4889], ["Mg", 0.4566, 0.8915, 0.6913], ["Mg", 0.1247, 0.7996, 0.6625], ["Mg", 0.3906, 0.5235, 0.393], ["Mg", 0.6608, 0.6565, 0.4492], ["O", 0.2132, 0.5782, 0.8928], ["Mg", 0.5737, 0.4224, 0.3829], ["Mg", 0.1159, 0.6515, 0.8578], ["Mg", 0.075, 0.5493, 0.7643], ["Mg", 0.0321, 0.2551, 0.4141], ["N", 0.0705, 0.7938, 0.8784], ["O", 0.762, 0.3663, 0.6431], ["O", 0.166, 0.6905, 0.2059], ["Mg", 0.3415, 0.6124, 0.7464], ["Mg", 0.2023, 0.9273, 0.4728], ["Mg", 0.5798, 0.5618, 0.7976], ["N", 0.3716, 0.3263, 0.4011], ["Mg", 0.5246, 0.745, 0.5062], ["N", 0.7969, 0.2282, 0.4417], ["O", 0.3198, 0.2861, 0.5209], ["O", 0.0089, 0.3797, 0.6253], ["N", 0.9647, 0.9187, 0.33], ["O", 0.0487, 0.2395, 0.3418], ["O", 0.3506, 0.7671, 0.3671], ["Mg", 0.9303, 0.1792, 0.6086], ["O", 0.2307, 0.2186, 0.7257], ["N", 0.1146, 0.6877, 0.6004], ["Mg", 0.9355, 0.5138, 0.616], ["N", 0.4986, 0.5749, 0.7275], ["Mg", 0.9657, 0.1183, 0.8562], ["Mg", 0.3753, 0.7083, 0.8599], ["O", 0.0548, 0.3205, 0.5099], ["O", 0.4561, 0.3636, 0.8027], ["Mg", 0.1162, 0.1552, 0.5095], ["H", 0.8556, 0.5952, 0.2159], ["H", 0.5118, 0.5467, 0.1944], ["H", 0.5386, 0.4253, 0.2101], ["H", 0.6345, 0.2186, 0.2238], ["H", 0.562, 0.932, 0.8989], ["H", 0.3148, 0.1236, 0.925], ["H", 0.5608, 0.6566, 0.8784], ["H", 0.0853, 0.7991, 0.9159]]}, "definitions": "The barrier for holes is the channel's valence edge less the insulator's, and that for electrons is the insulator's conduction edge less the channel's. By our own rule, the glass's valence edge passes over one filled level for every 20 anions, which in oxides usually puts it 0.2 to 0.7 eV under the highest, and with nitrogen can put it further. Its conduction edge passes over up to as many empty levels that are spread over fewer than ten atoms.", "run_times": ["r²SCAN and HSE06 on the channel in our DFT code, 2 runs (3 to 12 atoms): 24 to 45 s each on 16 vCPUs (AMD EPYC, Intel Xeon).", "melt, quench and vibrations of the glass with PET-MAD, 6 runs (140 atoms): 3,152 to 3,461 s each on 4 vCPUs (AMD EPYC).", "r²SCAN relaxation of the glass in our DFT code, 6 runs (140 atoms): 93 to 361 s each on 16 vCPUs (AMD EPYC).", "levels of the glass in our DFT code, once with HSE06 and twice with dielectric-dependent PBE0, 6 runs (140 atoms): 344 to 725 s each on 16 vCPUs (AMD EPYC, Intel Xeon).", "melt and quench of the film with PET-MAD, 16 runs (176 atoms): 1,293 to 3,544 s each on 4 vCPUs (AMD EPYC, Intel Xeon).", "relaxation of the sheet on the film with PET-MAD and D3, 16 runs (212 atoms): 464 to 1,231 s each on 4 vCPUs (AMD EPYC, Intel Xeon).", "r²SCAN+rVV10 relaxation of the stack in our DFT code, 16 runs (212 atoms): 99 to 237 s each on 16 vCPUs (AMD EPYC, Intel Xeon)."]}